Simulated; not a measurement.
{"formula": "ZrSn(BO3)2", "space_group": "R-3", "property": "Mössbauer parameters", "of": {"nucleus": "119Sn"}, "method": {"name": "r²SCAN", "program": "dft", "known_error": "In our tests its isomer shifts missed 27 measured ones by 0.12 mm/s on average, and its splittings were typically a quarter off, and too large for tin(II)."}, "notes": ["The parameters are for atoms at rest. Velocities are for the γ ray of 23.87 keV. The splitting has the sign of eQVzz, for the excited level's tabulated quadrupole moment Q of −132 mb (Stone, IAEA, INDC(NDS)-0833, 2021).", "The isomer shift is against CaSnO₃ or SnO₂, from the density at the nucleus by a straight line that is fitted to the measured shifts of 27 sites. How well it ranks similar crystals hasn't been tested.", "Spin–orbit coupling is left out, which can move the gradients at and beside Sn. In our tests it moved some heavy elements' by next to nothing, and Bi's in Bi₂Se₃ by over half.", "The remaining notes are on the crystal's structure and ground state.", "The gap in r²SCAN is typically 20 to 30% too narrow, by our tests."], "structure": {"cell": {"a": 5.043, "c": 16.548}, "sites": [["Zr", "3a", 0, 0, 0], ["Sn", "3b", 0, 0, 0.5], ["B", "6c", 0, 0, 0.2592], ["O", "18f", 0.0382, 0.424, 0.4082]], "relaxed_in": "r²SCAN", "starting_structure": "a calculated one, made by putting other elements into a structure from the Materials Project or the Crystallography Open Database and relaxing it with the learned potential PET-OMat"}, "values": {"sites": {"Sn": {"isomer_shift_mm_per_s": 4.56, "quadrupole_splitting_mm_per_s": 0.2, "Vzz_1e21_V_per_m2": -2.4, "asymmetry": 0, "Vzz_axis": "along c"}}}, "ground_state": {"method": "r²SCAN", "program": "dft", "energy_above_hull_meV_per_atom": 81, "magnetic_order": "none"}, "notes_on_the_results": {"notes": ["By Löwdin's projections, Sn's valence shell holds 1.92 s and 0.97 p electrons, of which the p orbital along the axis of Vzz holds 0.35 electrons, and the two across it 0.31 each on average. These counts move charge from anions to cations, so they compare only between sites with like neighbours, and to about 0.03 electron. In our tests an imbalance of under 0.2 electron followed the gradient poorly. In a few test crystals an s electron was worth about +3.6 mm/s of shift, and a p electron −0.4."]}, "run_times": {"this_property": ["r²SCAN single point with electric field gradients (10 atoms, 320 k-points): 8 s on 4 vCPUs (AMD EPYC).", "r²SCAN single point (10 atoms, 320 k-points): 12 s on 4 vCPUs (AMD EPYC).", "Together these used 80 vCPU-seconds."]}}